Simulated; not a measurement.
{"material": "amorphous SiO₂/largely crystalline HfO₂ with an oxide layer of 50% Nb and 50% W", "family": "dipole layers between amorphous silica and largely crystalline hafnia", "design": {"dopant": "W", "codopant": "Nb", "share": 50}, "added_cations_1e14_per_cm2": {"Nb": 3.63, "W": 3.63}, "method": "Learned potentials made this structure. NEP89 quenched the two films, and PET-MAD relaxed them, and then, with every mass set to 25 u, melted the middle of the stack at 5000 K, held it at 3200 K for 4.5 ps, cooled it to 1400 K in 9 ps and then to 100 K, and relaxed it. r²SCAN at 500 eV (PAW, Γ point, dipole correction) then relaxed it for up to 12 steps, towards 0.12 eV/Å. Atoms tagged 0 stayed where the potentials put them, and those tagged 2 moved as one body. The undoped stacks' and crystalline oxides' values were calculated beforehand in the DFT code, with the same PAW files. A threshold shift is the vacuum step of a blank, which is the same stack with a layer of HfO₂, less this stack's.", "check_against_measurements": "This method missed its check: for six elements, differences between mean shifts were 0.32 V off, where 0.25 was allowed and predicting no change gives 0.44. That supports a large change's direction, and not its size. The other quantities are unchecked. No measured shift was compared for Nb. No measured shift was compared for W.", "limits": "There is no silicon channel, gate metal or fixed charge, and the layer was put at the interface by hand. The potentials have no explicit long-range electrostatics. PET-MAD's energies favour large dipoles more than r²SCAN's do, so it probably exaggerates differences between layers. The slab's free faces can set its gap. The melt's height is fixed by an assumed volume for each oxide, which the added thickness mostly repeats.", "note": "This is one small glass. Its step scatters from glass to glass by 0.6 to 1.2 V, depending on the layer, so only the mean of many is a prediction. A state's shares are as the DFT code divides it among the atoms, and another division would give other shares.", "zero_of_the_shifts": "The blank only adds HfO₂ to HfO₂, which should shift nothing, yet its vacuum step lies 0.26 ± 0.05 V from that of the stack with no layer, for an unknown cause. So the zero of these shifts is unsure by about that much, and those from the blank were mostly more negative than the measured ones. This layer's mean shift is negative from the blank and positive from the stack with no layer, so the calculation doesn't show which way it moves a threshold.", "threshold_shift_of_all_cells_V": {"mean": -0.251, "standard_error": 0.067, "cells": 125, "mean_from_the_stack_with_no_layer": 0.015}, "r2SCAN": {"vacuum_step_hafnia_less_silica_eV": -1.722, "slab_gap_eV": 3.424, "highest_filled_state_shares": {"O": 0.95, "Si": 0.0, "Hf": 0.04, "Nb": 0.0, "W": 0.0}, "lowest_empty_state_shares": {"O": 0.35, "Si": 0.0, "Hf": 0.05, "Nb": 0.49, "W": 0.11}, "threshold_shift_V": 0.838, "largest_force_left_eV_per_angstrom": 0.081, "dopants": {"Nb": {"effective_coordination_number": 4.91, "oxygen_bond_angstrom": 1.946, "share_of_its_oxygens_on_Si": 0.1, "share_of_its_oxygens_on_Hf": 0.62}, "W": {"effective_coordination_number": 4.3, "oxygen_bond_angstrom": 1.819, "share_of_its_oxygens_on_Si": 0.0, "share_of_its_oxygens_on_Hf": 0.68}}, "Si_O_Si_bridges": 47, "oxygens_on_one_Si": 2, "O_O_bonds": 0}, "structure_from_the_learned_potentials": {"cell_angstrom": [10.5, 10.5, 30.0], "elements": "O Si O O O O Si O O O Si O O Si O O Si Si Si O O Si O O O Si Si O Si O O O Si O O Si Si O O Si O Si O Si O O O O Si Si O O Si O O Si O O Si O O O O O O O Si O O O Si O O O Hf O O O O O Hf O O Hf O O Hf O O O Hf O O O Hf O O O Hf O Hf O O O O O O O O O O O Hf O O Hf Hf Hf O O Hf O O Hf Hf Hf Hf Hf Hf Hf O O O Hf Hf Hf O O O O O O Hf O O Nb O O W O O O O O O O O O W Nb O O O O Nb O W O O W Nb O O O", "tags": "010010001011001101110100101100110100100110001000000100100001011101101111112212221112112212212112212111222112122222112122222121222111111121111212111111111111111111111111111111", "positions_angstrom": [[7.891, 5.193, 6.221], [9.317, 1.84, 10.272], [6.822, 0.282, 7.951], [1.609, 0.13, 7.901], [1.841, 1.486, 10.185], [0.536, 1.276, 5.78], [8.693, 3.921, 6.885], [8.406, 7.182, 7.922], [6.004, 9.762, 12.05], [0.491, 7.145, 7.814], [8.894, 4.718, 9.979], [7.795, 1.763, 9.764], [2.058, 3.404, 5.271], [9.74, 7.282, 8.861], [9.784, 6.095, 9.991], [7.039, 8.885, 9.814], [4.563, 2.6, 8.159], [2.242, 8.125, 11.231], [3.786, 4.125, 10.62], [7.398, 5.121, 10.41], [5.439, 8.671, 7.654], [9.87, 9.422, 11.04], [3.94, 5.146, 5.132], [1.858, 6.798, 5.542], [2.654, 7.743, 9.692], [4.308, 0.776, 5.831], [6.053, 5.947, 10.76], [0.884, 9.01, 11.474], [6.03, 9.64, 8.804], [7.02, 7.79, 5.748], [4.753, 3.364, 18.877], [3.868, 1.018, 11.815], [7.302, 1.797, 8.217], [9.778, 8.75, 9.554], [4.41, 7.724, 5.386], [0.564, 7.515, 6.218], [7.048, 8.663, 11.432], [9.622, 7.086, 5.59], [4.414, 2.258, 5.082], [2.513, 1.881, 11.605], [9.69, 0.554, 11.195], [1.221, 1.483, 8.704], [6.127, 2.892, 8.257], [3.434, 6.524, 5.868], [5.056, 4.809, 11.356], [3.928, 3.719, 7.205], [5.436, 10.142, 5.474], [4.317, 1.161, 7.422], [8.194, 6.815, 6.342], [3.628, 3.622, 5.616], [8.135, 2.38, 6.933], [3.005, 5.186, 9.703], [0.884, 2.815, 6.2], [3.536, 6.479, 7.478], [10.129, 1.569, 8.903], [1.424, 10.497, 6.279], [8.848, 4.271, 8.446], [2.868, 0.084, 5.543], [5.616, 8.594, 6.037], [9.5, 3.404, 10.794], [0.703, 9.109, 5.961], [6.508, 7.159, 11.74], [2.859, 3.466, 11.748], [4.838, 10.212, 9.755], [10.112, 3.799, 6.112], [4.073, 2.826, 9.667], [3.594, 6.557, 9.075], [1.507, 2.741, 7.716], [5.171, 6.62, 9.55], [8.602, 8.828, 11.9], [4.561, 10.133, 11.367], [3.507, 8.979, 11.763], [4.66, 0.7, 19.14], [8.798, 8.13, 18.664], [10.084, 0.56, 23.388], [8.337, 9.943, 23.102], [1.156, 0.476, 19.354], [6.585, 9.621, 24.913], [8.335, 7.22, 22.909], [8.332, 1.97, 22.902], [0.603, 1.537, 17.527], [3.252, 8.765, 17.284], [3.053, 8.5, 20.747], [4.834, 8.474, 24.49], [10.039, 6.047, 21.245], [6.298, 3.294, 20.985], [1.333, 8.476, 24.494], [1.333, 4.697, 23.104], [2.756, 0.656, 17.332], [4.833, 9.944, 23.099], [8.333, 3.221, 24.488], [0.783, 3.051, 16.146], [8.334, 4.695, 23.102], [3.068, 6.046, 21.247], [8.316, 1.855, 20.783], [3.085, 1.928, 24.858], [3.088, 7.18, 24.866], [6.607, 6.061, 21.246], [6.584, 5.809, 23.393], [3.078, 0.721, 21.192], [1.295, 7.318, 20.776], [10.089, 10.266, 17.447], [4.832, 4.696, 23.103], [6.58, 7.181, 24.861], [6.583, 1.929, 24.856], [10.082, 8.581, 20.896], [1.783, 4.478, 14.503], [4.83, 7.221, 22.906], [10.291, 4.964, 17.493], [4.832, 1.97, 22.902], [10.08, 1.927, 24.861], [1.333, 9.945, 23.101], [3.083, 0.56, 23.387], [1.33, 7.223, 22.912], [0.942, 6.526, 15.602], [8.39, 7.283, 20.758], [8.335, 8.473, 24.492], [6.477, 10.06, 19.459], [3.082, 9.622, 24.914], [1.33, 1.972, 22.904], [4.832, 3.221, 24.488], [10.085, 9.62, 24.917], [10.081, 7.178, 24.87], [2.781, 9.851, 15.482], [10.083, 5.811, 23.396], [1.438, 1.976, 20.772], [1.332, 3.223, 24.49], [6.586, 0.558, 23.386], [3.082, 5.811, 23.395], [6.613, 4.7, 19.643], [2.643, 5.141, 17.399], [3.197, 3.312, 21.018], [6.511, 0.74, 21.222], [2.936, 9.782, 19.174], [2.999, 4.722, 19.576], [4.752, 2.076, 20.774], [6.583, 4.369, 24.916], [2.252, 2.76, 18.632], [1.177, 8.535, 18.991], [0.728, 3.825, 20.618], [8.523, 3.78, 20.379], [10.083, 4.368, 24.918], [4.837, 7.343, 20.757], [3.082, 4.369, 24.918], [4.811, 5.816, 19.429], [3.898, 2.217, 17.533], [3.379, 3.012, 16.017], [10.118, 1.202, 21.351], [5.197, 8.561, 16.983], [8.342, 5.858, 19.316], [7.237, 4.11, 17.634], [6.698, 8.508, 20.733], [5.706, 1.874, 16.574], [2.097, 8.437, 14.363], [7.205, 1.636, 18.883], [4.897, 8.657, 19.058], [1.27, 5.883, 19.391], [8.664, 1.92, 16.275], [9.957, 9.378, 19.022], [2.294, 6.539, 14.0], [1.449, 1.794, 12.836], [8.601, 10.446, 19.774], [6.621, 9.636, 17.464], [4.782, 9.266, 15.369], [10.013, 4.614, 19.448], [9.934, 2.642, 18.712], [1.23, 4.93, 16.372], [3.935, 6.337, 14.399], [3.393, 1.022, 14.511], [7.301, 2.378, 17.239], [1.984, 2.221, 14.621], [2.102, 6.757, 12.091], [1.098, 0.753, 15.452], [5.74, 6.967, 16.795]]}, "structure_after_r2SCAN": {"cell_angstrom": [10.5, 10.5, 30.0], "elements": "O Si O O O O Si O O O Si O O Si O O Si Si Si O O Si O O O Si Si O Si O O O Si O O Si Si O O Si O Si O Si O O O O Si Si O O Si O O Si O O Si O O O O O O O Si O O O Si O O O Hf O O O O O Hf O O Hf O O Hf O O O Hf O O O Hf O O O Hf O Hf O O O O O O O O O O O Hf O O Hf Hf Hf O O Hf O O Hf Hf Hf Hf Hf Hf Hf O O O Hf Hf Hf O O O O O O Hf O O Nb O O W O O O O O O O O O W Nb O O O O Nb O W O O W Nb O O O", "tags": "010010001011001101110100101100110100100110001000000100100001011101101111112212221112112212212112212111222112122222112122222121222111111121111212111111111111111111111111111111", "positions_angstrom": [[7.891, 5.193, 6.221], [9.322, 1.816, 10.273], [6.822, 0.282, 7.951], [1.609, 0.13, 7.901], [1.812, 1.471, 10.212], [0.536, 1.276, 5.78], [8.693, 3.921, 6.885], [8.406, 7.182, 7.922], [5.984, 9.708, 12.063], [0.491, 7.145, 7.814], [8.889, 4.703, 9.981], [7.8, 1.754, 9.763], [2.058, 3.404, 5.271], [9.74, 7.282, 8.861], [9.763, 6.093, 9.995], [7.039, 8.88, 9.816], [4.563, 2.6, 8.159], [2.232, 8.012, 11.311], [3.761, 4.076, 10.623], [7.382, 5.072, 10.414], [5.439, 8.671, 7.654], [9.875, 9.375, 11.064], [3.94, 5.146, 5.132], [1.858, 6.798, 5.542], [2.632, 7.664, 9.755], [4.308, 0.776, 5.831], [6.036, 5.901, 10.756], [0.857, 8.888, 11.539], [6.03, 9.64, 8.804], [7.02, 7.79, 5.748], [4.798, 2.67, 19.13], [3.885, 0.978, 11.817], [7.302, 1.797, 8.217], [9.787, 8.744, 9.561], [4.41, 7.724, 5.386], [0.564, 7.515, 6.218], [7.038, 8.63, 11.428], [9.622, 7.086, 5.59], [4.414, 2.258, 5.082], [2.513, 1.819, 11.637], [9.704, 0.515, 11.184], [1.221, 1.483, 8.704], [6.127, 2.892, 8.257], [3.434, 6.524, 5.868], [5.024, 4.776, 11.362], [3.928, 3.719, 7.205], [5.436, 10.142, 5.474], [4.317, 1.161, 7.422], [8.194, 6.815, 6.342], [3.628, 3.622, 5.616], [8.135, 2.38, 6.933], [2.987, 5.123, 9.686], [0.884, 2.815, 6.2], [3.536, 6.479, 7.478], [10.127, 1.565, 8.897], [1.424, 10.497, 6.279], [8.848, 4.271, 8.446], [2.868, 0.084, 5.543], [5.616, 8.594, 6.037], [9.503, 3.387, 10.794], [0.703, 9.109, 5.961], [6.496, 7.122, 11.723], [2.825, 3.414, 11.753], [4.82, 10.158, 9.767], [10.112, 3.799, 6.112], [4.072, 2.786, 9.672], [3.572, 6.51, 9.08], [1.507, 2.741, 7.716], [5.153, 6.568, 9.545], [8.588, 8.795, 11.905], [4.54, 10.069, 11.379], [3.481, 8.923, 11.805], [4.663, 0.031, 19.331], [8.867, 7.448, 18.824], [10.054, -0.175, 23.61], [8.306, 9.209, 23.324], [1.183, -0.103, 19.525], [6.554, 8.887, 25.135], [8.305, 6.485, 23.132], [8.302, 1.236, 23.124], [0.682, 0.949, 17.636], [3.238, 8.162, 17.457], [3.053, 7.798, 20.949], [4.803, 7.74, 24.713], [10.035, 5.325, 21.465], [6.362, 2.533, 21.221], [1.303, 7.741, 24.716], [1.302, 3.963, 23.326], [2.797, 0.038, 17.5], [4.803, 9.21, 23.321], [8.303, 2.487, 24.71], [0.884, 2.537, 16.296], [8.304, 3.96, 23.324], [3.011, 5.335, 21.469], [8.243, 1.156, 21.025], [3.054, 1.194, 25.08], [3.058, 6.446, 25.088], [6.606, 5.322, 21.474], [6.553, 5.074, 23.615], [3.067, 0.007, 21.398], [1.277, 6.64, 21.0], [10.116, 9.666, 17.686], [4.801, 3.962, 23.325], [6.55, 6.446, 25.083], [6.552, 1.195, 25.078], [10.057, 7.885, 21.113], [1.896, 3.996, 14.67], [4.8, 6.487, 23.128], [10.319, 4.48, 17.608], [4.801, 1.236, 23.124], [10.05, 1.193, 25.083], [1.303, 9.211, 23.323], [3.053, -0.175, 23.609], [1.3, 6.489, 23.134], [1.088, 6.04, 15.743], [8.396, 6.566, 20.985], [8.305, 7.739, 24.714], [6.465, 9.35, 19.649], [3.052, 8.887, 25.136], [1.3, 1.238, 23.126], [4.802, 2.487, 24.71], [10.055, 8.886, 25.139], [10.051, 6.444, 25.092], [2.827, 9.331, 15.617], [10.053, 5.077, 23.618], [1.43, 1.294, 21.018], [1.302, 2.489, 24.712], [6.555, -0.176, 23.608], [3.052, 5.077, 23.617], [6.613, 3.973, 19.875], [2.676, 4.543, 17.601], [3.198, 2.595, 21.239], [6.457, -0.004, 21.437], [2.929, 9.12, 19.391], [2.91, 4.019, 19.796], [4.749, 1.37, 20.99], [6.552, 3.635, 25.138], [2.318, 2.126, 18.757], [1.182, 7.917, 19.23], [0.864, 3.175, 20.651], [8.58, 3.034, 20.516], [10.052, 3.634, 25.14], [4.821, 6.631, 20.96], [3.051, 3.635, 25.14], [4.794, 5.106, 19.678], [3.952, 1.583, 17.727], [3.474, 2.389, 16.19], [10.091, 0.56, 21.551], [5.153, 7.908, 17.163], [8.33, 5.171, 19.521], [7.258, 3.426, 17.862], [6.696, 7.764, 20.898], [5.758, 1.196, 16.777], [2.106, 7.96, 14.499], [7.255, 0.92, 19.066], [4.866, 7.974, 19.255], [1.233, 5.274, 19.558], [8.708, 1.266, 16.441], [9.958, 8.735, 19.227], [2.306, 6.095, 14.022], [1.557, 1.615, 12.942], [8.574, 9.737, 20.021], [6.631, 8.897, 17.682], [4.805, 8.69, 15.568], [10.019, 3.959, 19.53], [10.004, 2.157, 18.704], [1.289, 4.437, 16.519], [3.959, 5.926, 14.342], [3.413, 0.465, 14.562], [7.355, 1.702, 17.431], [2.084, 1.744, 14.775], [2.126, 6.626, 12.155], [1.162, 0.244, 15.602], [5.608, 6.29, 16.917]]}, "run_times": ["melt and quench of 2 cells with the learned potential PET-MAD, 64 runs (174 atoms): 2,181 to 5,642 s each on 4 vCPUs (AMD EPYC, Intel Xeon).", "r²SCAN relaxation, 128 runs (174 atoms): 111 to 949 s each on 16 vCPUs (AMD EPYC, Intel Xeon).", "HSE06 single point, 4 runs (174 atoms): 442 to 530 s each on 16 vCPUs (AMD EPYC)."]}